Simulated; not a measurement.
{"material": "Ru₂Si on α-Ga₂O₃(0001)", "family": "contacts to zinc oxide and gallium oxide", "design": {"semiconductor": "alpha-Ga2O3", "face": "(0001)", "contact": "Ru2Si"}, "name": "Ru₂Si on α-Ga₂O₃(0001)", "semiconductor": "alpha-Ga2O3", "semiconductor_face": "(0001)", "contact": "Ru2Si", "contact_structure": "Co₂Si type", "contact_space_group": "Pnma", "spin": "none, so any magnetic order is left out", "terminating_element": null, "segregated_element": null, "method": "Periodic cells of alternating semiconductor and contact, each with two interfaces and its own orientation of the contact, which takes the strain. The learned potential PET-MAD chose each cell's endings and arrangement. Our DFT code then relaxed all but the semiconductor's middle in r²SCAN (PAW, 480 eV). A barrier joins r²SCAN's Fermi level to the bulk's HSE06 band edges through the electrostatic potential in that middle, with spin–orbit coupling in the valence edge. It and the interface energy are means of the cell's two interfaces. The interface energy is against the bulk semiconductor and the strained contact, whose strain energy is the learned potential's, at the chemical potentials given, which are in the middle of any range that is left free, and against the pure element for any added atoms. That with no reservoir has each cell at the potentials that favour it least, of those that the two crystals allow. A relaxation has settled once its forces are under 0.12 eV/Å and the next step promises under 0.03 eV, or once they are under 0.35 eV/Å and two steps have gained under 0.03 eV.", "check_against_measurements": {"summary": "This method failed its comparison with measurements on such contacts. Against published electron barriers of 28 contacts on ZnO and β-Ga₂O₃, it was 0.57 eV off (root mean square), and 0.28 eV too low on average. The difference between two contacts was 0.75 eV off, which is worse than the 0.25 eV of predicting none, as it makes barriers vary with the metal far more than measured ones do. Compounds and interface energies are unchecked. That comparison came before the search was made to favour stoichiometric faces, and a rerun of most of its cases was still worse than predicting none. The calculated gaps of ZnO and β-Ga₂O₃ are only 2.50 and 4.19 eV, against a measured 3.35 (as quoted in Allen's thesis, University of Canterbury, 2008) and 4.88 (as quoted by Mock et al., Physical Review B 96, 245205, 2017), so hole barriers are probably too low. So these values are this method's, and aren't known to be a real contact's.", "properties": {}}, "notes": ["every interface is clean and at 0 K; the search lets the outer 3 to 4 Å of each crystal mix, which for a reactive metal can take up most or all of the contact, as that may be only 11 Å thick", "the search is short and can miss the lowest arrangement, and the barriers have no image lowering or band bending", "the k-mesh is shifted to leave out the zone's centre, so states at a band's very edge aren't sampled; a negative barrier means that the Fermi level lies in the band, and its size is rough", "VASP supplied the band edges' small steps from the k-mesh to the true extrema, and the spin–orbit shift", "in choosing the cells, any more or less O than a stoichiometric face has was priced at whichever end of the semiconductor's range of chemical potentials favours it least"], "electron_barrier_eV": 0.93, "hole_barrier_eV": 3.7, "hse06_band_gap_eV": 4.62, "interface_energy_J_per_m2": 1.43, "interface_energy_with_no_reservoir_J_per_m2": 1.82, "values_are": "means over the cells", "cells_without_a_result": 0, "barrier_standard_error_eV": 0.28, "barrier_standard_error_is": "from the difference between a cell's two interfaces", "chemical_potentials_against_the_elements_eV": {"Ga": -2.59, "O": -1.72, "Ru": -0.3, "Si": -0.6}, "cells": [{"contact_face": "(011)", "contact_strains_percent": [2.7, -5.3], "area_angstrom2": 43.0, "formula": "Ga40O60Ru26Si17", "electron_barrier_eV": 0.93, "hole_barrier_eV": 3.69, "interface_energy_J_per_m2": 1.37, "rough_electron_barriers_at_the_semiconductors_upper_and_lower_faces_from_the_field_in_its_middle_eV": [0.47, 1.39], "k_mesh": [6, 4, 1], "largest_force_eV_per_angstrom": 0.101, "relaxation_settled": true, "thickest_mixed_layer_angstrom": 0.3, "contact_atoms": 43, "contact_atoms_over_3.6_angstrom_from_the_semiconductors": 29, "structure_from_the_learned_potential": {"lattice_angstrom": [[4.984, 0.0, 0.0], [0.0, 8.633, 0.0], [0.744, 1.608, 36.84]], "species": ["Ru", "Ru", "Ru", "Ru", "Si", "Ru", "Si", "Ru", "Si", "Si", "Ga", "Ga", "O", "O", "O", "O", "O", "O", "Ga", "Ga", "Ga", "Ga", "O", "O", "O", "O", "O", "O", "Ga", "Ga", "Ga", "Ga", "O", "O", "O", "O", "O", "O", "Ga", "Ga", "Ga", "Ga", "O", "O", "O", "O", "O", "O", "Ga", "Ga", "Ga", "Ga", "O", "O", "O", "O", "O", "O", "Ga", "Ga", "Ga", "Ga", "O", "O", "O", "O", "O", "O", "Ga", "Ga", "Ga", "Ga", "O", "O", "O", "O", "O", "O", "Ga", "Ga", "Ga", "Ga", "O", "O", "O", "O", "O", "O", "Ga", "Ga", "Ga", "Ga", "O", "O", "O", "O", "O", "O", "Ga", "Ga", "Ga", "Ga", "O", "O", "O", "O", "O", "O", "Si", "Ga", "Ga", "Ru", "Ru", "Si", "Si", "Ru", "Si", "Si", "Ru", "Ru", "Ru", "Ru", "Ru", "Ru", "Ru", "Si", "Si", "Si", "Si", "Ru", "Ru", "Ru", "Ru", "Ru", "Ru", "Ru", "Ru", "Si", "Si", "Si", "Si", "Ru", "Ru"], "cartesian_positions_angstrom": [[2.74, 0.871, -13.317], [0.17, 5.22, -13.246], [0.277, 0.357, -13.108], [2.634, 4.702, -13.118], [1.757, 2.729, -12.197], [4.378, 2.79, -12.134], [1.179, 7.056, -12.109], [3.53, 7.11, -11.91], [3.933, 0.688, -11.053], [3.94, 4.895, -11.026], [0.185, 2.787, -9.834], [2.503, 7.13, -9.587], [4.183, 1.132, -9.408], [4.065, 4.394, -9.38], [1.54, 5.668, -8.922], [1.735, 2.75, -8.928], [1.704, 0.037, -8.902], [4.196, 7.027, -8.779], [2.481, 4.282, -8.096], [4.996, 8.546, -8.065], [2.396, 1.375, -7.666], [0.066, 5.788, -7.606], [3.31, 2.921, -6.916], [0.716, 1.298, -6.757], [0.943, 4.298, -6.74], [3.462, 0.036, -6.739], [3.289, 5.548, -6.718], [0.783, 7.296, -6.648], [-0.026, 2.864, -5.916], [2.535, 7.185, -5.906], [5.003, 0.003, -5.277], [2.482, 4.333, -5.283], [1.748, 8.51, -4.478], [4.233, 1.574, -4.492], [1.531, 2.869, -4.526], [4.225, 4.171, -4.497], [1.739, 5.884, -4.476], [4.002, 7.191, -4.498], [2.492, 1.439, -3.657], [0.0, 5.755, -3.657], [0.0, 2.878, -3.064], [2.492, 7.194, -3.064], [0.757, 4.445, -2.24], [3.249, 2.75, -2.24], [0.979, 1.439, -2.24], [3.249, 0.128, -2.24], [0.757, 7.066, -2.24], [3.471, 5.755, -2.24], [2.492, 4.316, -1.417], [0.0, 0.0, -1.417], [2.492, 1.439, -0.823], [0.0, 5.755, -0.823], [4.228, 1.311, 0.0], [1.736, 3.006, 0.0], [4.005, 4.316, 0.0], [1.736, 5.627, 0.0], [4.228, 7.322, 0.0], [1.513, 8.633, 0.0], [0.0, 2.878, 0.823], [2.492, 7.194, 0.823], [2.492, 4.316, 1.417], [4.984, 8.633, 1.417], [3.249, 5.884, 2.24], [0.757, 4.188, 2.24], [3.471, 2.878, 2.24], [0.757, 1.567, 2.24], [3.249, 8.505, 2.24], [0.979, 7.194, 2.24], [0.0, 5.755, 3.064], [2.492, 1.439, 3.064], [0.0, 2.878, 3.657], [2.492, 7.194, 3.657], [1.731, 2.756, 4.524], [4.236, 4.437, 4.496], [1.517, 5.753, 4.511], [4.225, 7.066, 4.495], [1.723, 0.123, 4.518], [4.003, 1.45, 4.507], [2.508, 4.323, 5.312], [4.965, 8.633, 5.32], [0.009, 5.742, 5.866], [2.473, 1.448, 5.898], [3.276, 5.612, 6.718], [3.467, 0.033, 6.733], [0.732, 7.302, 6.772], [3.235, 3.002, 6.781], [0.75, 1.318, 6.787], [0.951, 4.301, 6.797], [2.494, 7.205, 7.458], [4.966, 2.856, 7.619], [2.474, 4.198, 8.153], [4.954, 0.119, 8.21], [1.836, 5.836, 8.894], [3.92, 7.254, 8.89], [4.213, 4.228, 9.041], [4.113, 1.615, 9.05], [1.655, 8.512, 9.075], [1.45, 2.889, 9.148], [0.044, 5.854, 9.25], [2.36, 1.405, 10.178], [2.462, 7.152, 10.341], [4.861, 2.872, 10.467], [0.622, 6.751, 10.893], [3.133, 8.614, 11.278], [3.177, 2.803, 11.324], [3.337, 5.666, 11.358], [0.719, 1.443, 11.403], [0.596, 4.337, 11.727], [4.86, 5.846, 12.066], [4.72, 0.109, 12.284], [2.436, 4.179, 12.346], [4.703, 2.468, 14.024], [4.908, 6.925, 14.083], [2.429, 7.044, 14.235], [2.247, 2.457, 14.354], [2.732, 4.751, 14.856], [4.22, 0.454, 15.146], [5.063, 4.743, 15.224], [1.644, 0.397, 15.249], [0.952, 2.874, 16.391], [3.514, 7.162, 16.444], [3.438, 2.337, 16.526], [1.048, 6.6, 16.58], [4.281, 4.773, 17.55], [0.133, 0.456, 17.569], [2.49, 0.334, 17.615], [1.961, 4.624, 17.628], [4.981, 6.889, 18.798], [4.45, 2.548, 18.801], [2.601, 6.659, 18.926], [1.846, 2.339, 18.894], [3.561, 0.46, 19.839], [0.846, 4.779, 19.801], [1.071, 8.636, 20.191], [3.335, 4.306, 20.134], [4.35, 6.749, 21.202], [0.078, 2.433, 21.179], [2.473, 2.241, 21.261], [1.945, 6.581, 21.28], [5.034, 0.181, 22.435], [4.328, 4.498, 22.324], [2.676, 8.676, 22.45], [1.734, 4.381, 22.378]]}, "structure_relaxed_in_r2scan": {"lattice_angstrom": [[4.984, 0.0, 0.0], [0.0, 8.633, 0.0], [0.775, 1.577, 36.827]], "species": ["Ru", "Ru", "Ru", "Ru", "Si", "Ru", "Si", "Ru", "Si", "Si", "Ga", "Ga", "O", "O", "O", "O", "O", "O", "Ga", "Ga", "Ga", "Ga", "O", "O", "O", "O", "O", "O", "Ga", "Ga", "Ga", "Ga", "O", "O", "O", "O", "O", "O", "Ga", "Ga", "Ga", "Ga", "O", "O", "O", "O", "O", "O", "Ga", "Ga", "Ga", "Ga", "O", "O", "O", "O", "O", "O", "Ga", "Ga", "Ga", "Ga", "O", "O", "O", "O", "O", "O", "Ga", "Ga", "Ga", "Ga", "O", "O", "O", "O", "O", "O", "Ga", "Ga", "Ga", "Ga", "O", "O", "O", "O", "O", "O", "Ga", "Ga", "Ga", "Ga", "O", "O", "O", "O", "O", "O", "Ga", "Ga", "Ga", "Ga", "O", "O", "O", "O", "O", "O", "Si", "Ga", "Ga", "Ru", "Ru", "Si", "Si", "Ru", "Si", "Si", "Ru", "Ru", "Ru", "Ru", "Ru", "Ru", "Ru", "Si", "Si", "Si", "Si", "Ru", "Ru", "Ru", "Ru", "Ru", "Ru", "Ru", "Ru", "Si", "Si", "Si", "Si", "Ru", "Ru"], "cartesian_positions_angstrom": [[2.687, 0.864, -13.27], [0.14, 5.206, -13.203], [0.237, 0.376, -13.031], [2.59, 4.727, -13.053], [1.708, 2.718, -12.195], [4.32, 2.796, -12.114], [1.144, 7.046, -12.117], [3.492, 7.112, -11.891], [3.889, 0.68, -11.027], [3.934, 4.911, -11.016], [0.158, 2.789, -9.822], [2.53, 7.126, -9.57], [4.162, 1.14, -9.369], [4.057, 4.399, -9.357], [1.546, 5.681, -8.883], [1.712, 2.755, -8.902], [1.702, 0.022, -8.869], [4.188, 7.031, -8.708], [2.479, 4.278, -8.089], [4.999, 8.549, -8.045], [2.399, 1.375, -7.676], [0.072, 5.788, -7.591], [3.305, 2.92, -6.891], [0.725, 1.298, -6.731], [0.942, 4.302, -6.708], [3.462, 0.052, -6.695], [3.292, 5.54, -6.678], [0.784, 7.292, -6.609], [-0.026, 2.862, -5.915], [2.544, 7.183, -5.912], [5.007, 0.002, -5.273], [2.482, 4.333, -5.281], [1.748, 8.511, -4.455], [4.238, 1.574, -4.471], [1.531, 2.87, -4.508], [4.223, 4.168, -4.476], [1.743, 5.879, -4.45], [4.0, 7.194, -4.477], [2.492, 1.439, -3.657], [0.0, 5.755, -3.657], [0.0, 2.878, -3.064], [2.492, 7.194, -3.064], [0.757, 4.445, -2.24], [3.249, 2.75, -2.24], [0.979, 1.439, -2.24], [3.249, 0.128, -2.24], [0.757, 7.066, -2.24], [3.471, 5.755, -2.24], [2.492, 4.316, -1.417], [0.0, 0.0, -1.417], [2.492, 1.439, -0.823], [0.0, 5.755, -0.823], [4.228, 1.311, 0.0], [1.736, 3.006, 0.0], [4.005, 4.316, 0.0], [1.736, 5.627, 0.0], [4.228, 7.322, 0.0], [1.513, 8.633, 0.0], [0.0, 2.878, 0.823], [2.492, 7.194, 0.823], [2.492, 4.316, 1.417], [4.984, 8.633, 1.417], [3.249, 5.884, 2.24], [0.757, 4.188, 2.24], [3.471, 2.878, 2.24], [0.757, 1.567, 2.24], [3.249, 8.505, 2.24], [0.979, 7.194, 2.24], [0.0, 5.755, 3.064], [2.492, 1.439, 3.064], [0.0, 2.878, 3.657], [2.492, 7.194, 3.657], [1.735, 2.752, 4.5], [4.226, 4.439, 4.473], [1.513, 5.753, 4.489], [4.228, 7.071, 4.473], [1.724, 0.129, 4.494], [4.005, 1.447, 4.491], [2.5, 4.323, 5.313], [4.97, 8.632, 5.328], [0.004, 5.741, 5.865], [2.474, 1.451, 5.902], [3.263, 5.625, 6.683], [3.465, 0.034, 6.709], [0.74, 7.3, 6.726], [3.238, 3.012, 6.754], [0.748, 1.323, 6.761], [0.958, 4.3, 6.76], [2.488, 7.216, 7.466], [4.971, 2.86, 7.615], [2.479, 4.204, 8.148], [4.956, 0.124, 8.219], [1.83, 5.839, 8.858], [3.938, 7.251, 8.868], [4.226, 4.234, 9.003], [4.118, 1.629, 9.011], [1.674, 8.505, 9.024], [1.452, 2.892, 9.105], [0.048, 5.853, 9.287], [2.36, 1.415, 10.174], [2.477, 7.168, 10.341], [4.869, 2.881, 10.467], [0.66, 6.76, 10.88], [3.156, 8.642, 11.233], [3.175, 2.835, 11.273], [3.376, 5.688, 11.319], [0.72, 1.424, 11.32], [0.613, 4.359, 11.695], [4.891, 5.874, 12.078], [4.704, 0.16, 12.336], [2.455, 4.198, 12.337], [4.676, 2.438, 14.107], [4.885, 6.947, 14.096], [2.378, 6.994, 14.244], [2.225, 2.432, 14.342], [2.765, 4.704, 14.826], [4.235, 0.449, 15.276], [5.075, 4.739, 15.269], [1.674, 0.388, 15.269], [0.984, 2.862, 16.401], [3.486, 7.12, 16.437], [3.438, 2.335, 16.585], [1.061, 6.578, 16.55], [4.302, 4.752, 17.594], [0.135, 0.394, 17.619], [2.507, 0.328, 17.63], [1.961, 4.609, 17.662], [4.981, 6.838, 18.816], [4.414, 2.472, 18.844], [2.587, 6.655, 18.944], [1.822, 2.331, 18.927], [3.5, 0.422, 19.869], [0.883, 4.762, 19.838], [1.001, 8.618, 20.205], [3.386, 4.294, 20.139], [4.325, 6.709, 21.26], [0.089, 2.385, 21.241], [2.501, 2.252, 21.271], [1.905, 6.584, 21.295], [5.037, 0.151, 22.476], [4.308, 4.459, 22.361], [2.647, 8.652, 22.437], [1.737, 4.368, 22.377]]}}, {"contact_face": "(011)", "contact_strains_percent": [2.7, -5.3], "area_angstrom2": 43.0, "formula": "Ga36O54Ru28Si17", "electron_barrier_eV": 0.92, "hole_barrier_eV": 3.7, "interface_energy_J_per_m2": 1.48, "rough_electron_barriers_at_the_semiconductors_upper_and_lower_faces_from_the_field_in_its_middle_eV": [0.59, 1.26], "k_mesh": [6, 4, 1], "largest_force_eV_per_angstrom": 0.066, "relaxation_settled": true, "thickest_mixed_layer_angstrom": 0.5, "contact_atoms": 45, "contact_atoms_over_3.6_angstrom_from_the_semiconductors": 29, "structure_from_the_learned_potential": {"lattice_angstrom": [[4.984, 0.0, 0.0], [0.0, 8.633, 0.0], [-0.576, -2.1, 34.912]], "species": ["Ru", "Ru", "Ru", "Ru", "Si", "Si", "Ru", "Ru", "Si", "Ru", "Ru", "Si", "Ga", "Ga", "O", "O", "O", "O", "O", "O", "Ga", "Ga", "Ga", "Ga", "O", "O", "O", "O", "O", "O", "Ga", "Ga", "Ga", "Ga", "O", "O", "O", "O", "O", "O", "Ga", "Ga", "Ga", "Ga", "O", "O", "O", "O", "O", "O", "Ga", "Ga", "Ga", "Ga", "O", "O", "O", "O", "O", "O", "Ga", "Ga", "Ga", "Ga", "O", "O", "O", "O", "O", "O", "Ga", "Ga", "Ga", "Ga", "O", "O", "O", "O", "O", "O", "Ga", "Ga", "Ga", "Ga", "O", "O", "O", "O", "O", "O", "Ga", "Ga", "Ga", "Ga", "O", "O", "O", "O", "O", "O", "Ga", "Si", "Ga", "Ru", "Ru", "Si", "Si", "Ru", "Si", "Si", "Ru", "Ru", "Ru", "Ru", "Ru", "Ru", "Ru", "Si", "Si", "Si", "Si", "Ru", "Ru", "Ru", "Ru", "Ru", "Ru", "Ru", "Ru", "Si", "Si", "Si", "Si", "Ru", "Ru"], "cartesian_positions_angstrom": [[0.334, 0.474, -13.59], [2.949, 4.774, -13.537], [0.401, 5.296, -13.506], [2.871, 1.014, -13.409], [1.294, 7.198, -12.369], [2.089, 2.938, -12.226], [4.692, 2.875, -12.128], [3.698, 7.177, -11.997], [3.956, 4.858, -10.999], [1.477, 0.546, -11.176], [1.549, 5.154, -11.173], [3.894, 0.869, -11.036], [0.142, 2.822, -9.724], [2.557, 7.154, -9.664], [4.06, 1.268, -9.197], [1.633, 0.058, -9.014], [1.555, 5.658, -9.013], [4.096, 4.402, -9.202], [1.742, 2.762, -8.887], [4.196, 7.066, -8.828], [4.961, 8.583, -8.047], [2.485, 4.283, -8.057], [2.442, 1.409, -7.688], [0.006, 5.766, -7.656], [0.733, 1.291, -6.758], [3.427, 0.031, -6.752], [3.277, 2.953, -6.807], [0.771, 7.289, -6.716], [0.926, 4.325, -6.762], [3.26, 5.58, -6.734], [-0.01, 2.87, -5.908], [2.503, 7.186, -5.902], [4.995, 0.003, -5.274], [2.495, 4.321, -5.278], [1.743, 8.504, -4.488], [4.231, 1.57, -4.492], [1.519, 2.87, -4.523], [4.23, 4.18, -4.493], [1.737, 5.884, -4.49], [4.004, 7.191, -4.509], [2.492, 1.439, -3.657], [0.0, 5.755, -3.657], [0.0, 2.878, -3.064], [2.492, 7.194, -3.064], [0.757, 4.445, -2.24], [3.249, 2.75, -2.24], [0.979, 1.439, -2.24], [3.249, 0.128, -2.24], [0.757, 7.066, -2.24], [3.471, 5.755, -2.24], [2.492, 4.316, -1.417], [0.0, 0.0, -1.417], [2.492, 1.439, -0.823], [0.0, 5.755, -0.823], [4.228, 1.311, 0.0], [1.736, 3.006, 0.0], [4.005, 4.316, 0.0], [1.736, 5.627, 0.0], [4.228, 7.322, 0.0], [1.513, 8.633, 0.0], [0.0, 2.878, 0.823], [2.492, 7.194, 0.823], [2.492, 4.316, 1.417], [4.984, 8.633, 1.417], [3.249, 5.884, 2.24], [0.757, 4.188, 2.24], [3.471, 2.878, 2.24], [0.757, 1.567, 2.24], [3.249, 8.505, 2.24], [0.979, 7.194, 2.24], [0.0, 5.755, 3.064], [2.492, 1.439, 3.064], [0.0, 2.878, 3.657], [2.492, 7.194, 3.657], [1.719, 2.742, 4.524], [4.241, 4.438, 4.492], [1.529, 5.752, 4.544], [4.226, 7.058, 4.533], [1.716, 0.109, 4.52], [3.987, 1.47, 4.468], [2.514, 4.275, 5.332], [4.955, 8.687, 5.272], [0.03, 5.662, 5.908], [2.434, 1.508, 5.942], [3.474, 0.05, 6.609], [3.242, 5.537, 6.689], [3.255, 2.994, 6.784], [0.943, 4.284, 6.844], [0.751, 1.249, 6.836], [0.734, 7.254, 6.855], [2.558, 7.182, 7.064], [4.897, 2.821, 7.865], [2.391, 4.289, 8.203], [4.941, 8.562, 8.178], [3.618, 7.186, 8.693], [4.097, 1.379, 8.99], [1.469, 2.861, 9.028], [4.038, 4.155, 9.108], [1.534, 5.767, 9.313], [1.523, 8.449, 9.4], [2.431, 1.504, 9.847], [2.445, 7.072, 9.869], [4.888, 5.203, 10.355], [3.568, 6.837, 11.914], [3.519, 2.534, 11.898], [1.063, 2.583, 12.125], [1.095, 6.899, 12.24], [0.443, 4.709, 12.888], [3.975, 0.375, 13.014], [3.059, 4.682, 13.019], [1.595, 0.433, 13.015], [4.746, 2.268, 14.285], [2.322, 6.58, 14.312], [2.232, 2.846, 14.35], [4.829, 7.158, 14.399], [3.971, 4.678, 15.397], [3.119, 0.361, 15.408], [1.316, 4.801, 15.494], [0.782, 0.492, 15.472], [3.803, 6.873, 16.626], [3.294, 2.564, 16.581], [1.408, 7.11, 16.762], [0.707, 2.784, 16.747], [2.432, 4.665, 17.684], [4.672, 0.352, 17.7], [4.925, 5.122, 18.044], [2.181, 0.817, 18.026], [3.904, 2.682, 18.943], [3.164, 7.013, 18.972], [1.319, 2.932, 19.15], [0.779, 7.235, 19.138], [3.866, 5.019, 20.257], [3.286, 0.673, 20.236], [1.536, 5.134, 20.311], [0.649, 0.816, 20.322]]}, "structure_relaxed_in_r2scan": {"lattice_angstrom": [[4.984, 0.0, 0.0], [0.0, 8.633, 0.0], [-0.627, -2.097, 34.929]], "species": ["Ru", "Ru", "Ru", "Ru", "Si", "Si", "Ru", "Ru", "Si", "Ru", "Ru", "Si", "Ga", "Ga", "O", "O", "O", "O", "O", "O", "Ga", "Ga", "Ga", "Ga", "O", "O", "O", "O", "O", "O", "Ga", "Ga", "Ga", "Ga", "O", "O", "O", "O", "O", "O", "Ga", "Ga", "Ga", "Ga", "O", "O", "O", "O", "O", "O", "Ga", "Ga", "Ga", "Ga", "O", "O", "O", "O", "O", "O", "Ga", "Ga", "Ga", "Ga", "O", "O", "O", "O", "O", "O", "Ga", "Ga", "Ga", "Ga", "O", "O", "O", "O", "O", "O", "Ga", "Ga", "Ga", "Ga", "O", "O", "O", "O", "O", "O", "Ga", "Ga", "Ga", "Ga", "O", "O", "O", "O", "O", "O", "Ga", "Si", "Ga", "Ru", "Ru", "Si", "Si", "Ru", "Si", "Si", "Ru", "Ru", "Ru", "Ru", "Ru", "Ru", "Ru", "Si", "Si", "Si", "Si", "Ru", "Ru", "Ru", "Ru", "Ru", "Ru", "Ru", "Ru", "Si", "Si", "Si", "Si", "Ru", "Ru"], "cartesian_positions_angstrom": [[0.316, 0.496, -13.556], [2.965, 4.781, -13.52], [0.371, 5.256, -13.533], [2.9, 0.991, -13.411], [1.246, 7.176, -12.388], [2.121, 2.921, -12.194], [4.706, 2.863, -12.113], [3.685, 7.164, -11.983], [3.933, 4.838, -10.952], [1.489, 0.511, -11.199], [1.537, 5.158, -11.2], [3.876, 0.88, -10.98], [0.164, 2.827, -9.726], [2.543, 7.157, -9.649], [4.063, 1.28, -9.172], [1.643, 0.063, -8.957], [1.546, 5.67, -8.969], [4.091, 4.402, -9.169], [1.726, 2.775, -8.829], [4.163, 7.077, -8.763], [4.963, 8.585, -8.034], [2.48, 4.292, -8.039], [2.439, 1.408, -7.682], [0.009, 5.772, -7.658], [0.735, 1.293, -6.723], [3.431, 0.045, -6.707], [3.276, 2.955, -6.774], [0.771, 7.29, -6.679], [0.924, 4.339, -6.719], [3.265, 5.577, -6.696], [-0.007, 2.872, -5.907], [2.509, 7.187, -5.906], [4.995, 0.005, -5.277], [2.495, 4.323, -5.278], [1.738, 8.504, -4.462], [4.235, 1.57, -4.465], [1.52, 2.877, -4.494], [4.226, 4.178, -4.466], [1.741, 5.882, -4.462], [4.003, 7.197, -4.482], [2.492, 1.439, -3.657], [0.0, 5.755, -3.657], [0.0, 2.878, -3.064], [2.492, 7.194, -3.064], [0.757, 4.445, -2.24], [3.249, 2.75, -2.24], [0.979, 1.439, -2.24], [3.249, 0.128, -2.24], [0.757, 7.066, -2.24], [3.471, 5.755, -2.24], [2.492, 4.316, -1.417], [0.0, 0.0, -1.417], [2.492, 1.439, -0.823], [0.0, 5.755, -0.823], [4.228, 1.311, 0.0], [1.736, 3.006, 0.0], [4.005, 4.316, 0.0], [1.736, 5.627, 0.0], [4.228, 7.322, 0.0], [1.513, 8.633, 0.0], [0.0, 2.878, 0.823], [2.492, 7.194, 0.823], [2.492, 4.316, 1.417], [4.984, 8.633, 1.417], [3.249, 5.884, 2.24], [0.757, 4.188, 2.24], [3.471, 2.878, 2.24], [0.757, 1.567, 2.24], [3.249, 8.505, 2.24], [0.979, 7.194, 2.24], [0.0, 5.755, 3.064], [2.492, 1.439, 3.064], [0.0, 2.878, 3.657], [2.492, 7.194, 3.657], [1.725, 2.742, 4.505], [4.24, 4.44, 4.473], [1.527, 5.747, 4.52], [4.233, 7.061, 4.503], [1.713, 0.113, 4.485], [3.994, 1.466, 4.445], [2.515, 4.274, 5.338], [4.962, 8.687, 5.271], [0.033, 5.662, 5.909], [2.446, 1.51, 5.942], [3.469, 0.041, 6.567], [3.246, 5.551, 6.662], [3.274, 3.003, 6.754], [0.963, 4.284, 6.82], [0.76, 1.239, 6.804], [0.745, 7.264, 6.817], [2.564, 7.187, 7.079], [4.911, 2.816, 7.86], [2.401, 4.291, 8.211], [4.971, 8.555, 8.188], [3.648, 7.193, 8.666], [4.103, 1.382, 8.932], [1.506, 2.83, 8.98], [4.072, 4.169, 9.066], [1.557, 5.772, 9.27], [1.56, 8.429, 9.372], [2.468, 1.497, 9.858], [2.491, 7.049, 9.87], [4.86, 5.211, 10.377], [3.538, 6.867, 11.932], [3.512, 2.474, 11.943], [1.118, 2.644, 12.133], [1.084, 6.87, 12.236], [0.364, 4.703, 12.887], [3.836, 0.372, 13.151], [2.982, 4.672, 13.028], [1.428, 0.438, 13.007], [4.7, 2.277, 14.344], [2.232, 6.555, 14.317], [2.164, 2.853, 14.376], [4.761, 7.123, 14.409], [3.891, 4.698, 15.443], [3.046, 0.364, 15.463], [1.249, 4.797, 15.53], [0.694, 0.456, 15.473], [3.78, 6.907, 16.636], [3.228, 2.581, 16.581], [1.378, 7.092, 16.795], [0.652, 2.775, 16.788], [2.327, 4.648, 17.74], [4.681, 0.333, 17.732], [4.806, 5.129, 18.063], [2.19, 0.823, 18.058], [3.88, 2.664, 18.952], [3.091, 7.012, 18.988], [1.305, 2.904, 19.184], [0.687, 7.2, 19.166], [3.786, 5.028, 20.304], [3.242, 0.68, 20.293], [1.435, 5.127, 20.322], [0.625, 0.792, 20.347]]}}], "notes_on_the_results": {"notes": ["the search could add or remove atoms at the chemical potentials given, as if from a reservoir, and the interface energy includes what that gained; had the two crystals been their only source, with pure elements left over, the same cells would give 1.82 J/m², or less if those elements reacted in turn"]}, "run_times": ["structure search with the learned potential PET-MAD, 2 runs (135 to 143 atoms): 575 to 874 s each on 16 vCPUs (AMD EPYC, Intel Xeon).", "r²SCAN relaxation in our DFT code, 2 runs (135 to 143 atoms): 299 to 536 s each on 16 vCPUs (AMD EPYC, Intel Xeon).", "r²SCAN single point in our DFT code (143 atoms): 535 s on 16 vCPUs (AMD EPYC).", "r²SCAN single point in our DFT code (135 atoms): 161 s on 16 vCPUs (AMD EPYC)."]}